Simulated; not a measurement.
{"what": "the Si 2p and O 1s XPS lines at a defect", "defect": "a dangling bond on Si, backed by three Si (a centre of the Pb family)", "place": "0.8 Å into the Si from interface 2, Si(110) under SiO₂", "stack": "SiO₂ on Si(110)", "series": ["XPS lines: the dangling bonds of one stack, in a stack of SiO₂ on Si(110)", "XPS lines: the dangling bond left at site 124 in a stack of SiO₂ on Si(110), and in stacks of the same bonding, by the channel's share of Ge"], "model": "The clean cell has 231 atoms and is 10.9 × 11.5 Å in the plane. It repeats 19 Å of Si and 12 Å of amorphous SiO₂, with no vacuum. In the plane the Si has r²SCAN's lattice constant (a = 5.444 Å). The film is one small, fully bonded network of about 2.3 g/cm³, which stands in for the glass. The channel's atoms with one, two and three bonds to O number 10, 1 and 0 at interface 1, and 10, 0 and 0 at interface 2. The cell is one of 48 networks that were annealed by switching bonds under a model of springs, with six H atoms on chosen sorts of site. The learned potential PET-MAD relaxed the lowest, and r²SCAN chose among eight for a low energy, a clean gap, a small field in the channel and a usual density. The cell was aged until 47 anneals and pushes with PET-MAD proposed nothing that r²SCAN put 0.01 eV lower. r²SCAN then relaxed its atoms and its period. A real interface has many local structures, and this is only one.", "method": "XPS binding energies by ΔSCF in VASP 6.6.1, with plane waves to 420 eV and PAW potentials, in the screened hybrid HSE06, the meta-GGA r²SCAN and the GGA PBEsol, each self-consistent. A binding energy is the total energy with one core electron taken from one atom, less the ground state's, with the atoms held. The valence electrons relax about the hole. The hole is spherical and has no spin, and the other core electrons are frozen, so there are no multiplets, spin–orbit splittings, satellites or widths. The structures were relaxed beforehand in our DFT code's HSE06. The runs have the one k-point (¼, ¼, ¼). The electron leaves the cell, and the hole's periodic images are removed by this study's own solution of Komsa and Pasquarello's model, with the layers' calculated optical permittivities. That leaves a lone hole at its nearest interface, with the thick layer on each side going on for ever, and with any layer of under 8.5 Å between them as it is. No layer has free carriers. The defect has the lowest form that a search found near its site, from starts that were built by rule or proposed by learned potentials. It's named as it was built, and its bonds show what it became. Only a few of the added and near atoms have a hole. Most near ones were picked for a bond to an added atom or for the largest change of their potential in our DFT code, so they aren't typical. Each charge has the spin that a search for lower electronic states found in our DFT code, and keeps it with the hole. Of the charges that stayed at the defect, those given are up to three that HSE06 has lowest as the Fermi level crosses the gap of Si, with the one at its top, and the neutral one of a bare O vacancy. None under −4 was tried, and those over +4 only for some impurities and added protons. The defect's own images are removed by that model too, with static permittivities, and its cell is lined up with the clean stack at the far atoms. The PAW files are H, O and Si_GW. VASP's warning from BRMIX comes once, as a charged cell's run starts from neutral atoms' densities, and is harmless there. Where mixing didn't settle, a run went on by direct minimisation, and any error from FEXCP is that first try's.", "known_errors": "Against measurements, this study's HSE06 values (r²SCAN's at metals) were off on average by 0.32 eV (28.4%) in 55 shifts of atoms at interfaces or defects (with the right sign in 50 of the 51 of 0.3 eV or more), 0.33 eV (12.1%) in 16 shifts between layers (with the right sign in 16 of the 16 of 0.3 eV or more) and 0.42 eV (42% of a typical shift of 1 eV) in 38 lines counted from another element's or from a metal's Fermi level. Our marks are 25% with nine right signs in ten for each of the first two groups, and 0.5 eV for the third. By those, the first misses. Without GeO₂'s values, whose miss led us to change Ge's PAW file, the first group was 0.29 eV (26.6%) off, and the first misses. 49 more measured values have no calculated one. A measured peak's assignment to a bonding is itself often inferred, and some were measured on another shell, as Ga's and Ge's 3d. Of the shifts in the first two groups, Si's 36 were 0.20 eV (10.8%) off; O's 12 were 0.50 eV (32.1%) off. As a test of the frozen core, HSE06's shifts between gas molecules were set against all-electron ΔSCF in PySCF: Si 2p was, on average over 5 shifts, 0.26 eV (12%) too large; O 1s was, on average over 15 shifts, 0.02 eV (1%) off. In r²SCAN, a cell of twice the area moved six shifts in three clean stacks by up to 0.04 eV (4% of a shift of 1 eV), and a 4 × 4 mesh of k-points by up to 0.01. A shift between two layers includes this model's interface dipole. Its error can only be judged from the band offsets, which have the functional's own error too. In our DFT code's HSE06 its barrier for holes from Si into amorphous SiO₂, as a mean over its interfaces, is 0.91 eV (20%) under the median of 4 laboratories' measurements. Over this study's defects the size checks average 0.02, 0.03 and 0.07 eV at charges 0, ±1 and ±2 (about 9, 3 and 6% of the initial-state changes), though far-reaching forms have none. At ±3 and ±4, where few have one, the correction for the defect's images averages 0.4 eV (25%). No higher charge has one, so those are the least sure. ", "notes": ["An unpaired electron splits the lines of the atoms that it lies on, and the values are of the mean.", "No value is given where it wasn't run, as r²SCAN's hole had drawn electrons into an empty level. That is so in HSE06 for Si8 in charge +1 and Si8 in charge 0.", "No value is given where the hole pulls an empty level under the filled ones, and draws electrons into it, which sudden photoemission need not do. That is so in r²SCAN and PBEsol for Si8 in charge +1 and Si8 in charge 0.", "No value is given where the far atoms' levels don't move as a lone hole would move them, so that its images can't be removed. That is so in PBEsol for O216 in charge +1."], "conventions": "A shift is positive where the binding energy is higher, and counts from a layer's mean line in the clean stack: Si 2p from that of the Si and O 1s from that of the amorphous SiO₂. A mean line is that of the layer's regular inner atoms, with their mean initial state and the mean screening of up to three of them. A shift's initial-state part is that of the core's Kohn–Sham level in the ground state, and its final-state part is the rest, which comes from how the hole is screened. Each binding energy is calculated as a difference from the same line in a gas, and put on an absolute scale by the measured Si 2p at 107.3 eV in SiH₄ (as given in Ozaki, arXiv:1607.05544, 2016) and O 1s at 539.9 eV in H₂O (as given in Huang, J. Chem. Theory Comput., 20, 7990, 2024). A shift uses no measured value. The valence edge of Si is its bulk's, at the layer's middle in the clean stack, in each functional's own bands, and a crystal's includes spin–orbit coupling. Its distance from this cell's last filled level is our DFT code's, with r²SCAN's for PBEsol. A measurement from the Fermi level is higher by that level's height over the edge. An IAO charge is an atom's charge in our DFT code's intrinsic atomic orbitals, in HSE06, without the hole. Atoms keep their numbers in the clean stack. A depth counts from the plane that divides two layers, which an interface's own atoms can lie on either side of. Both interfaces are Si(110) under SiO₂. Added atoms follow the last. A change is an atom's binding energy with the defect, less its own in the clean stack. Places in Å count from the defect's centre, with z across the layers. A size check is what a cell of twice the area, relaxed again, would add to a line's initial-state part, going by the potential at that atom in our DFT code's HSE06. The values don't include it.", "mean_lines_of_the_clean_stack": [{"line": "Si 2p", "layer": "Si", "inner_atoms": 72, "of_which_a_hole_counts_in_the_mean": 1, "shift_eV": "the zero", "Si 2p binding energy from the valence edge of Si, eV": {"HSE06": 99.14, "r²SCAN": 99.28, "PBEsol": 99.59}, "standard_deviation_of_their_initial_state_shifts_in_PBEsol_eV": 0.04, "slope_of_the_layer's_initial_state_shifts_along_z_in_PBEsol_eV_per_nm": 0.02, "part of the line that is screening by the other layers, in the continuum model, eV": 0.02}, {"line": "Si 2p", "layer": "amorphous SiO₂", "inner_atoms": 17, "of_which_a_hole_counts_in_the_mean": 3, "shift_eV": {"HSE06": 3.9, "r²SCAN": 4.02, "PBEsol": 3.65}, "Si 2p binding energy from the valence edge of Si, eV": {"HSE06": 103.04, "r²SCAN": 103.3, "PBEsol": 103.24}, "standard_deviation_of_their_initial_state_shifts_in_PBEsol_eV": 0.13, "slope_of_the_layer's_initial_state_shifts_along_z_in_PBEsol_eV_per_nm": 0.04, "part of the line that is screening by the other layers, in the continuum model, eV": -0.26}, {"line": "O 1s", "layer": "amorphous SiO₂", "inner_atoms": 34, "of_which_a_hole_counts_in_the_mean": 3, "shift_eV": "the zero", "O 1s binding energy from the valence edge of Si, eV": {"HSE06": 532.06, "r²SCAN": 532.38, "PBEsol": 532.55}, "standard_deviation_of_their_initial_state_shifts_in_PBEsol_eV": 0.11, "slope_of_the_layer's_initial_state_shifts_along_z_in_PBEsol_eV_per_nm": 0.04, "part of the line that is screening by the other layers, in the continuum model, eV": -0.22}], "the_same_atoms_in_the_clean_stack": [{"atom": "Si8", "place": "0.7 Å into the Si from interface 2", "bonds_angstrom": {"H124": 1.479, "Si4": 2.341, "Si9": 2.352, "Si19": 2.353}, "iao_charge": 0.01, "Si 2p shift, eV": {"HSE06": -0.18, "r²SCAN": -0.16, "PBEsol": -0.19}, "parts_of_PBEsol's_shift_eV": {"initial_state": -0.5, "final_state": 0.31}}, {"atom": "O216", "place": "0.9 Å into the amorphous SiO₂ from interface 2", "bonds_angstrom": {"Si152": 1.619, "Si4": 1.658}, "bond_angles_degrees": [142], "iao_charge": -0.9, "O 1s shift, eV": {"HSE06": -0.89, "r²SCAN": -0.89, "PBEsol": -0.91}, "parts_of_PBEsol's_shift_eV": {"initial_state": 0.09, "final_state": -1.0}}], "with_the_defect": [{"charge": "+1", "net_spin_moment_mu_B": 0, "Fermi levels at which our DFT code's HSE06 has it lowest of the charges that stayed at the defect, in eV over the valence edge of Si where that layer comes nearest, in a gap of 1.13 eV": [0.0, 0.16], "place": "1.0 Å into the Si from interface 2", "atoms_with_a_hole": [{"atom": "Si8", "which": "0.0 Å from the defect's centre", "place": "1.0 Å into the Si from interface 2", "bonds_angstrom": {"Si19": 2.315, "Si4": 2.326, "Si9": 2.331}, "bond_angles_degrees": [115, 116, 123], "iao_charge": 0.15, "size_check_eV": 0.03}, {"atom": "O216", "which": "3.3 Å from the defect's centre", "place": "0.9 Å into the amorphous SiO₂ from interface 2", "bonds_angstrom": {"Si152": 1.628, "Si4": 1.635}, "bond_angles_degrees": [144], "iao_charge": -0.9, "O 1s shift, eV": {"HSE06": -0.4, "r²SCAN": -0.52}, "change_eV": {"HSE06": 0.48, "r²SCAN": 0.37}, "size_check_eV": 0.02}], "near_atoms_angstrom": {"Si8": [0.0, 0.0, 0.0], "Si19": [1.54, 0.02, 1.73], "Si4": [-0.99, 2.06, -0.44], "Si9": [-1.09, -2.03, -0.37], "O216": [-1.69, 2.16, -1.92], "O184": [-1.89, -2.18, -1.78], "O192": [-1.25, -0.09, -3.16], "Si13": [-2.49, 1.96, 1.48], "Si17": [-2.53, -1.9, 1.54], "Si35": [0.11, 0.03, 3.59], "O200": [3.03, -1.68, -1.39], "O219": [3.05, 1.71, -1.49], "Si20": [2.89, -1.9, 1.76], "Si15": [2.86, 1.96, 1.74], "Si7": [0.38, -3.85, -0.36], "Si3": [0.43, 3.92, -0.27], "Si152": [-1.82, 1.41, -3.36]}, "PBEsol's initial-state changes of the near atoms' lines, with no hole, eV": {"Si8 2p": 1.39, "Si19 2p": 0.53, "Si4 2p": 0.6, "Si9 2p": 0.58, "O216 1s": 0.44, "O184 1s": 0.44, "O192 1s": 0.34, "Si13 2p": 0.47, "Si17 2p": 0.45, "Si35 2p": 0.43, "O200 1s": 0.34, "O219 1s": 0.32, "Si20 2p": 0.33, "Si15 2p": 0.31, "Si7 2p": 0.41, "Si3 2p": 0.39, "Si152 2p": 0.35}}, {"charge": "0", "net_spin_moment_mu_B": 1, "hirshfeld_spins_in_dft's_HSE06": {"Si8": 0.56}, "Fermi levels at which our DFT code's HSE06 has it lowest of the charges that stayed at the defect, in eV over the valence edge of Si where that layer comes nearest, in a gap of 1.13 eV": [0.17, 1.13], "place": "0.8 Å into the Si from interface 2", "atoms_with_a_hole": [{"atom": "Si8", "which": "0.0 Å from the defect's centre", "place": "0.8 Å into the Si from interface 2", "bonds_angstrom": {"Si19": 2.329, "Si4": 2.33, "Si9": 2.338}, "bond_angles_degrees": [109, 110, 116], "iao_charge": -0.09, "size_check_eV": 0.0}, {"atom": "O216", "which": "3.3 Å from the defect's centre", "place": "0.9 Å into the amorphous SiO₂ from interface 2", "bonds_angstrom": {"Si152": 1.62, "Si4": 1.655}, "bond_angles_degrees": [142], "iao_charge": -0.9, "O 1s shift, eV": {"HSE06": -0.88, "r²SCAN": -0.89, "PBEsol": -0.92}, "parts_of_PBEsol's_shift_eV": {"initial_state": 0.09, "final_state": -1.01}, "change_eV": {"HSE06": 0.01, "r²SCAN": 0.0, "PBEsol": -0.01}, "parts_of_PBEsol's_change_eV": {"initial_state": 0.0, "final_state": -0.01}, "size_check_eV": 0.0}], "near_atoms_angstrom": {"Si8": [0.0, 0.0, 0.0], "Si19": [1.3, 0.02, 1.93], "Si4": [-1.18, 2.0, -0.16], "Si9": [-1.26, -1.97, -0.1], "O192": [-1.45, -0.09, -2.93], "O216": [-1.88, 2.16, -1.65], "O184": [-2.08, -2.18, -1.52], "O200": [2.89, -1.68, -1.16], "O219": [2.9, 1.73, -1.26], "Si13": [-2.69, 1.98, 1.71], "Si17": [-2.72, -1.9, 1.77], "Si35": [-0.07, 0.04, 3.81], "Si7": [0.16, -3.82, -0.1], "Si20": [2.68, -1.87, 2.01], "Si15": [2.64, 1.94, 2.0], "O169": [1.27, -1.78, -3.21], "Si3": [0.21, 3.89, 0.0]}, "PBEsol's initial-state changes of the near atoms' lines, with no hole, eV": {"Si8 2p": 0.26, "Si19 2p": 0.02, "Si4 2p": 0.05, "Si9 2p": 0.04, "O192 1s": -0.02, "O216 1s": 0.0, "O184 1s": 0.0, "O200 1s": 0.03, "O219 1s": 0.02, "Si13 2p": 0.03, "Si17 2p": 0.02, "Si35 2p": 0.01, "Si7 2p": 0.0, "Si20 2p": -0.01, "Si15 2p": -0.01, "O169 1s": -0.01, "Si3 2p": 0.0}}], "agreement_of_the_functionals_on_the_changes": {"margin": 0.1, "all methods": {"on_each_atom's_sign": {"agree": 1, "disagree": 0, "too_close_to_tell": 1}, "on_each_pair's_order": {"agree": 1, "disagree": 0}}, "r²SCAN against HSE06": {"on_each_atom's_sign": {"agree": 1, "disagree": 0, "too_close_to_tell": 1}, "on_each_pair's_order": {"agree": 1, "disagree": 0}, "mean_difference": -0.06, "mean_absolute_difference_as_percent_of_the_mean_size": 24.5, "mean_absolute_difference_in_changes_between_atoms_as_percent_of_their_mean_size": 21.3}}, "median minutes for one hole on 32 CPUs, with each functional starting from the last one's orbitals": {"PBEsol": 3.2, "r²SCAN": 4.2, "HSE06": 13.1}, "run_times": ["single points of the ground state in VASP, in PBEsol, then r²SCAN, then HSE06, 3 runs (230 to 231 atoms): 1,434 to 4,777 s each on 32 vCPUs (AMD EPYC, Intel Xeon).", "single points with a core hole in VASP, in PBEsol, then r²SCAN, then HSE06, 11 runs (230 to 231 atoms): 803 to 1,922 s each on 32 vCPUs (AMD EPYC, Intel Xeon).", "single points with a core hole in VASP, in PBEsol, then r²SCAN, 2 runs (230 atoms): 601 to 656 s each on 32 vCPUs (AMD EPYC)."]}